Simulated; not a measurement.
{"formula": "Ca2PdGa", "space_group": "P2_1/m", "property": "magnetic ground state among collinear orders", "method": {"name": "r²SCAN", "program": "dft", "known_error": "On metals with no moment on V to Ni or in an f shell in our tests, it told rightly whether a magnet has a net moment or is an antiferromagnet in 4 of 7, gave moments to 7 of 18 that have no magnetic order, and made weak magnets' moments several times too large. Its competing phases and elements may have used any of our builds. Put on one zero, their energies agreed within 0.13 meV per atom in nine of ten, but about one magnetic run in fifty ended in another state."}, "notes": ["The moments are spins alone, and a site's is that within a sphere whose radius is about 0.4 of its atom's shortest bond."], "caution": "Some of these results are doubtful; see the notes after them.", "structure": {"cell": {"a": 5.777, "b": 4.298, "c": 8.476, "beta": 105.68}, "sites": [["Ca", "2e", 0.2083, 0.25, 0.4291], ["Ca", "2e", 0.7207, 0.25, 0.9276], ["Pd", "2e", 0.1619, 0.25, 0.7804], ["Ga", "2e", 0.656, 0.25, 0.2786]], "relaxed_in": "r²SCAN", "starting_structure": "a calculated one from the Alexandria database"}, "values": {"magnetic_order": "ferromagnetic", "kind_of_order_is_decided_in_this_method": false, "net_moment_μB_per_formula_unit": 0.31, "magnetisation_T": 0.035, "site_moments_μB": {"Pd": 0.06, "Ga": 0.05}, "spin_polarisation_at_fermi_level_percent": -19, "list_of_orders": [{"order": "parallel spins", "energy_meV_per_magnetic_atom": 0}, {"order": "no moments", "energy_meV_per_magnetic_atom": 3.4}]}, "ground_state": {"method": "r²SCAN", "program": "dft", "energy_above_hull_meV_per_atom": 46}, "notes_on_the_results": {"notes": ["By their coarse meshes of k-points, the list's energies can be several meV off.", "The polarisation is averaged over about 0.1 eV, and is negative since it favours the minority spin.", "The magnetic order is undecided, since a rougher run with opposed spins, which are slight within the atomic spheres, ended near or below parallel spins and wasn't followed up. The values are for the lowest of the other states. DFT often gives a metal weak moments that the real one lacks, so this one's may not be real.", "No state is clearly lower than this one, of those found from seven collinear starts. The list's distances and energies, per Pd, are from rougher runs with fewer k-points, on the structure relaxed from parallel spins. With the full k-points, and relaxed only where that promised a gain, the best other state lies 5.1 meV per Pd higher. Most of the moment lies outside the spheres of the atoms that count as magnetic, so these energies aren't couplings between those atoms' spins. One rougher run, whose opposed spins are slight within the atomic spheres, ended 0.1 meV per Pd below parallel spins, and isn't counted among the other states. So parallel spins may lead by less or not at all."]}}